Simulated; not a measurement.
{"formula": "NiCr2O4", "space_group": "Ima2", "property": "dielectric response", "method": {"name": "r²SCAN+U (U = 2.4 eV on Ni and 1 eV on Cr) finite displacements for the vibrations and the Born charges, by forces and Berry phases, and HSE06 perturbation theory for the electronic permittivity, at 0 K, in its magnetic order", "program": "dft", "known_error": "In our tests of this method on magnetic insulators in which HSE06 gave a value, most of them with a U, the electronic permittivity was typically 5% from the measured one (12 crystals, whose mean errors reached 10%), and the static one typically 7% (15, many measured at room temperature, whose mean errors reached 21%)."}, "notes": ["Perturbation theory here doesn't take r²SCAN with spin, so the electronic permittivity is HSE06's, on the same structure.", "The indices and the reflectance, at normal incidence, hold well below the gap and above the vibrations, and the polarisability is by Clausius and Mossotti's relation. A single permittivity is a mean over directions, and the single index and the reflectance follow from the mean electronic permittivity. The principal indices are listed lowest first, and the birefringence is their spread.", "Tensors have x along a and y in the plane of a and b, and a Born tensor is that of the atom at its site's listed position, with a row for each direction of the field. An element's sites are numbered in the structure's order.", "The listed frequencies are harmonic, at Γ and transverse, with each degenerate set given once. Stability away from Γ wasn't calculated.", "The static permittivity is for a cell that keeps its shape, so it leaves out any part from a piezoelectric strain.", "The remaining notes are on the crystal's structure and ground state.", "In our tests on oxides, the gap in r²SCAN with a U missed measured ones by 0.5 eV on average, and was about as often too wide as too narrow.", "r²SCAN+U can choose the wrong magnetic order, or give one to a crystal that really has none."], "caution": "The crystal's structure or ground state is in some doubt; see the notes after the results.", "structure": {"cell": {"a": 6.063, "b": 8.172, "c": 5.83}, "sites": [["Ni", "4b", 0.25, 0.1336, 0], ["Cr", "4a", 0, 0, 0.4994], ["Cr", "4b", 0.25, 0.7484, 0.2444], ["O", "4b", 0.25, 0.5045, 0.224], ["O", "4b", 0.25, 0.5085, 0.7734], ["O", "8c", 0.0291, 0.7428, 0.9958]], "relaxed_in": "r²SCAN+U (U = 2.4 eV on Ni and 1 eV on Cr)", "starting_structure": "a measured one from the Crystallography Open Database"}, "values": {"static_permittivity": 9.39, "electronic_permittivity": 4.68, "ionic_permittivity": 4.7, "refractive_index": 2.16, "principal_refractive_indices": [2.147, 2.157, 2.189], "birefringence": 0.042, "reflectance_below_the_gap": 0.135, "electronic_polarisability_Å3_per_formula_unit": 9.5, "static_permittivity_tensor": [[10.1, 0, 0], [0, 9.29, 0], [0, 0, 8.81]], "electronic_permittivity_tensor": [[4.79, 0, 0], [0, 4.61, 0], [0, 0, 4.65]], "born_charges_e": [{"site": "Ni", "mean": 2.21, "tensor": [[2.39, 0, 0], [0, 2.18, 0], [0, -0.02, 2.05]]}, {"site": "Cr1", "mean": 3.0, "tensor": [[3.74, -0.77, 0], [-0.8, 3.01, 0], [0, 0, 2.26]]}, {"site": "Cr2", "mean": 3.03, "tensor": [[2.53, 0, 0], [0, 2.96, 0.78], [0, 0.71, 3.6]]}, {"site": "O1", "mean": -2.06, "tensor": [[-2.25, 0, 0], [0, -2.04, -0.02], [0, -0.01, -1.89]]}, {"site": "O2", "mean": -2.07, "tensor": [[-2.26, 0, 0], [0, -2.04, 0.03], [0, 0.08, -1.89]]}, {"site": "O3", "mean": -2.06, "tensor": [[-2.07, -0.04, 0.06], [0.02, -2.03, -0.03], [0.02, 0, -2.07]]}], "infrared_active_frequencies_cm-1": [185, 192, 195, 200, 201, 207, 214, 309, 368, 369, 369, 427, 429, 435, 449, 451, 455, 461, 469, 489, 489, 490, 509, 520, 590, 603, 603, 610, 611, 651, 685], "permittivity_that_each_adds": [0.0, 0.22, 0.13, 0.0, 0.16, 0.02, 0.04, 0.0, 0.0, 0.04, 0.17, 0.0, 0.57, 0.35, 0.07, 0.04, 0.09, 0.0, 0.11, 0.94, 0.73, 0.04, 0.14, 0.0, 0.47, 0.13, 0.0, 0.19, 0.07, 0.0, 0.0], "other_optical_frequencies_cm-1": [200, 205, 311, 425, 449, 482, 524, 548], "highest_polar_longitudinal_frequency_cm-1": 722}, "ground_state": {"method": "r²SCAN+U", "program": "dft", "energy_above_hull_meV_per_atom": 22, "magnetic_order": "antiferromagnetic", "kind_of_order_is_decided_in_this_method": false}, "notes_on_the_results": {"notes": ["Of the 4.70 that the ions add to the mean permittivity, 0.94 comes from the vibration at 489 cm⁻¹ (kinetic energy 68% O and 32% Cr), 0.73 from that at 489 cm⁻¹ (73% O and 26% Cr) and 0.57 from that at 429 cm⁻¹ (79% O and 20% Cr). The lowest vibration that adds 0.1 or more is at 192 cm⁻¹ (58% Ni, 29% Cr and 14% O), and adds 0.22. The polar vibrations' mean frequency, weighted by what each adds and taken over inverse squares, is 381 cm⁻¹.", "The lowest optical vibration's kinetic energy is 94% Ni, and the highest one's 100% O.", "For comparison, the crystal was relaxed again and calculated wholly in PBEsol, with a U of 2.8 eV on Cr and 6.2 eV on Ni. Its volume there is 0.4% smaller. That gives a mean electronic permittivity of 5.55 and a static one of 9.97, with the lowest vibration at 180 cm⁻¹. That relaxation, and any run in PBEsol with phonons or Berry phases, count in this record's times, but not in its values.", "The remaining notes are on the crystal's structure and ground state.", "The crystal's structure is within 0.1 Å of space group Imma.", "The crystal's relaxation began in space group Fd-3m with 14 atoms in the primitive cell, and didn't keep that symmetry.", "The magnetic order is undecided, since the lowest states are too close to rank with confidence.", "In rougher runs, whose k-points may differ, another magnetic order has nearly the lowest one's energy, and a gap in r²SCAN+U that is about 0.5 eV narrower."]}, "run_times": {"this_property": ["r²SCAN+U finite-difference Γ-point phonons with their ground state (28 atoms, 72 k-points, spin-polarised): 6.7 min on one H100 GPU.", "r²SCAN+U single point with Berry-phase polarisation, 22 runs (28 atoms, 100 k-points, spin-polarised): 89 s to 9.3 min each on 16 vCPUs, summing to 98 min.", "r²SCAN+U single point with Berry-phase polarisation, 4 runs (28 atoms, 100 k-points, spin-polarised): 21 to 31 s each on one H100 GPU, summing to 1.8 min.", "HSE06 single point (28 atoms, 3×3×3 k-mesh, spin-polarised): 3.5 min on 16 vCPUs (AMD EPYC).", "HSE06 DFPT permittivity and Born charges with their ground state (28 atoms, 3×3×3 k-mesh, spin-polarised): 21 min on 32 vCPUs (Intel Xeon).", "PBEsol+U single point, 2 runs (28 atoms, spin-polarised): 19 s (36 k-points) and 3.6 min (144 k-points) on 4 vCPUs.", "PBEsol+U relaxation (28 atoms, 36 k-points, spin-polarised, 6 steps): 49 s on 4 vCPUs (AMD EPYC 9R45).", "PBEsol+U single point with band energies (28 atoms, 144 k-points, bands at 73 k-points, spin-polarised): 88 s on 16 vCPUs (Intel Xeon).", "PBEsol+U single point with band energies (28 atoms, 144 k-points, bands at 28 k-points, spin-polarised): 3.1 min on 4 vCPUs (Intel Xeon).", "PBEsol+U DFPT Γ-point phonons, permittivity and Born charges with their ground state (28 atoms, 72 k-points, 288-point k-mesh for the field's response in a reduced basis, spin-polarised): 6.6 min on one H100 GPU.", "Together these used 39 vCPU-hours and 15 min of an H100."]}}